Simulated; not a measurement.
{"formula": "Al2GeO5", "space_group": "Pnnm", "property": "Raman spectrum", "method": {"name": "harmonic modes at Γ, from force constants, Born charges and Raman tensors by perturbation theory in r²SCAN, with Placzek's formula for a powder's areas at 532 nm and 300 K, off resonance", "program": "The DFT code, with our own scripts for the modes, their symmetries and their areas", "known_error": "In our tests on 40 insulators, half of 110 measured Raman lines were met within 1.4%, and nine in ten within 7%; the line of largest area was the one that is measured strongest in 8 of 10 crystals (whose spectra we took from memory), and no efficiency was set against a measured one."}, "notes": ["Strongest means of largest area. Widths aren't calculated, and a narrow line may stand taller.", "A mode whose frequency is imaginary or zero has no Raman strength.", "Only a few kinds of bond are examined in naming a mode's motion, so it may also stretch others.", "A negative frequency is an imaginary one.", "The remaining notes are on the crystal's structure and ground state.", "The gap in r²SCAN is typically 20 to 30% too narrow, by our tests."], "caution": "Some of these results are doubtful; see the notes after them.", "values": {"lines_allowed_by_symmetry": 48, "strongest_line_cm-1": 856, "strongest_line_percent_of_area": 25, "strongest_line_efficiency_1e-9_per_cm_per_sr": 33, "total_efficiency_1e-9_per_cm_per_sr": 140, "lines": [{"frequency_cm-1": -26, "symmetry": "B3g", "area_percent_of_strongest": null, "kinetic_energy_and_motion": "O 82%, Ge 16%"}, {"frequency_cm-1": 139, "symmetry": "B2g", "area_percent_of_strongest": "<1", "kinetic_energy_and_motion": "Ge 58%, Al 21%, O 20%"}, {"frequency_cm-1": 166, "symmetry": "B3g", "area_percent_of_strongest": 3, "kinetic_energy_and_motion": "Ge 44%, O 42%"}, {"frequency_cm-1": 180, "symmetry": "B2g", "area_percent_of_strongest": 2, "kinetic_energy_and_motion": "O 63%, Al 37%"}, {"frequency_cm-1": 196, "symmetry": "Ag", "area_percent_of_strongest": 1, "kinetic_energy_and_motion": "Ge 70%, O 25%"}, {"frequency_cm-1": 211, "symmetry": "B3g", "area_percent_of_strongest": "<1", "kinetic_energy_and_motion": "Al 95%; stretches Al–O"}, {"frequency_cm-1": 211, "symmetry": "B1g", "area_percent_of_strongest": "<1", "kinetic_energy_and_motion": "Ge 62%, O 36%"}, {"frequency_cm-1": 223, "symmetry": "B2g", "area_percent_of_strongest": "<1", "kinetic_energy_and_motion": "O 63%, Al 37%"}, {"frequency_cm-1": 231, "symmetry": "Ag", "area_percent_of_strongest": 24, "kinetic_energy_and_motion": "Ge 64%, O 31%"}, {"frequency_cm-1": 253, "symmetry": "B1g", "area_percent_of_strongest": "<1", "kinetic_energy_and_motion": "Ge 53%, O 45%"}, {"frequency_cm-1": 280, "symmetry": "B2g", "area_percent_of_strongest": 3, "kinetic_energy_and_motion": "O 57%, Al 39%"}, {"frequency_cm-1": 285, "symmetry": "B3g", "area_percent_of_strongest": 7, "kinetic_energy_and_motion": "O 60%, Al 32%"}, {"frequency_cm-1": 294, "symmetry": "Ag", "area_percent_of_strongest": 21, "kinetic_energy_and_motion": "O 75%, Al 18%"}, {"frequency_cm-1": 299, "symmetry": "B1g", "area_percent_of_strongest": 1, "kinetic_energy_and_motion": "O 54%, Ge 42%"}, {"frequency_cm-1": 322, "symmetry": "B1g", "area_percent_of_strongest": 4, "kinetic_energy_and_motion": "O 79%, Al 15%"}, {"frequency_cm-1": 329, "symmetry": "Ag", "area_percent_of_strongest": 11, "kinetic_energy_and_motion": "O 58%, Al 31%"}, {"frequency_cm-1": 342, "symmetry": "B2g", "area_percent_of_strongest": 1, "kinetic_energy_and_motion": "O 49%, Al 41%"}, {"frequency_cm-1": 351, "symmetry": "B1g", "area_percent_of_strongest": "<1", "kinetic_energy_and_motion": "Al 64%, O 36%"}, {"frequency_cm-1": 357, "symmetry": "B3g", "area_percent_of_strongest": 1, "kinetic_energy_and_motion": "O 59%, Al 41%"}, {"frequency_cm-1": 360, "symmetry": "Ag", "area_percent_of_strongest": 14, "kinetic_energy_and_motion": "O 60%, Al 31%"}, {"frequency_cm-1": 362, "symmetry": "Ag", "area_percent_of_strongest": 25, "kinetic_energy_and_motion": "O 92%"}, {"frequency_cm-1": 401, "symmetry": "B2g", "area_percent_of_strongest": "<1", "kinetic_energy_and_motion": "Al 54%, O 45%; stretches Al–O"}, {"frequency_cm-1": 406, "symmetry": "B3g", "area_percent_of_strongest": 2, "kinetic_energy_and_motion": "O 64%, Al 34%; stretches Al–O"}, {"frequency_cm-1": 415, "symmetry": "B1g", "area_percent_of_strongest": 9, "kinetic_energy_and_motion": "O 71%, Al 23%"}, {"frequency_cm-1": 416, "symmetry": "B3g", "area_percent_of_strongest": "<1", "kinetic_energy_and_motion": "O 69%, Al 25%; stretches Al–O"}, {"frequency_cm-1": 423, "symmetry": "B2g", "area_percent_of_strongest": "<1", "kinetic_energy_and_motion": "O 85%; stretches Al–O"}, {"frequency_cm-1": 493, "symmetry": "Ag", "area_percent_of_strongest": 6, "kinetic_energy_and_motion": "Al 48%, O 43%"}, {"frequency_cm-1": 494, "symmetry": "B1g", "area_percent_of_strongest": "<1", "kinetic_energy_and_motion": "Al 50%, O 47%"}, {"frequency_cm-1": 537, "symmetry": "Ag", "area_percent_of_strongest": 14, "kinetic_energy_and_motion": "O 80%, Al 20%; stretches Al–O"}, {"frequency_cm-1": 572, "symmetry": "B2g", "area_percent_of_strongest": "<1", "kinetic_energy_and_motion": "O 45%, Al 44%; stretches Al–O"}, {"frequency_cm-1": 574, "symmetry": "B3g", "area_percent_of_strongest": 6, "kinetic_energy_and_motion": "O 51%, Al 41%; stretches Al–O"}, {"frequency_cm-1": 588, "symmetry": "B1g", "area_percent_of_strongest": "<1", "kinetic_energy_and_motion": "Al 50%, O 49%; stretches Al–O"}, {"frequency_cm-1": 599, "symmetry": "B3g", "area_percent_of_strongest": "<1", "kinetic_energy_and_motion": "O 83%; stretches Al–O"}, {"frequency_cm-1": 599, "symmetry": "B2g", "area_percent_of_strongest": "<1", "kinetic_energy_and_motion": "O 89%; stretches Al–O"}, {"frequency_cm-1": 604, "symmetry": "Ag", "area_percent_of_strongest": 3, "kinetic_energy_and_motion": "Al 77%, O 21%; stretches Al–O"}, {"frequency_cm-1": 614, "symmetry": "B1g", "area_percent_of_strongest": "<1", "kinetic_energy_and_motion": "Al 54%, O 44%; stretches Al–O"}, {"frequency_cm-1": 645, "symmetry": "Ag", "area_percent_of_strongest": 9, "kinetic_energy_and_motion": "Al 47%, O 42%; stretches Al–O"}, {"frequency_cm-1": 667, "symmetry": "B1g", "area_percent_of_strongest": 5, "kinetic_energy_and_motion": "O 80%, Al 15%; stretches Al–O"}, {"frequency_cm-1": 770, "symmetry": "Ag", "area_percent_of_strongest": 1, "kinetic_energy_and_motion": "O 93%; stretches Al–O"}, {"frequency_cm-1": 774, "symmetry": "B1g", "area_percent_of_strongest": 1, "kinetic_energy_and_motion": "O 91%; stretches Al–O"}, {"frequency_cm-1": 795, "symmetry": "B2g", "area_percent_of_strongest": "<1", "kinetic_energy_and_motion": "O 85%; stretches Ge–O"}, {"frequency_cm-1": 795, "symmetry": "B3g", "area_percent_of_strongest": 20, "kinetic_energy_and_motion": "O 86%; stretches Ge–O"}, {"frequency_cm-1": 844, "symmetry": "Ag", "area_percent_of_strongest": 29, "kinetic_energy_and_motion": "O 91%; stretches Ge–O and Al–O"}, {"frequency_cm-1": 856, "symmetry": "Ag", "area_percent_of_strongest": 100, "kinetic_energy_and_motion": "O 96%; stretches Ge–O"}, {"frequency_cm-1": 880, "symmetry": "B1g", "area_percent_of_strongest": 12, "kinetic_energy_and_motion": "O 87%; stretches Ge–O and Al–O"}, {"frequency_cm-1": 892, "symmetry": "B1g", "area_percent_of_strongest": 2, "kinetic_energy_and_motion": "O 87%; stretches Ge–O"}, {"frequency_cm-1": 992, "symmetry": "Ag", "area_percent_of_strongest": 48, "kinetic_energy_and_motion": "O 95%; stretches Ge–O"}, {"frequency_cm-1": 1005, "symmetry": "B1g", "area_percent_of_strongest": 17, "kinetic_energy_and_motion": "O 93%; stretches Ge–O"}], "optical_modes_by_where_symmetry_allows_them": {"Raman": "14Ag + 14B1g + 10B2g + 10B3g", "infrared": "8B1u + 14B2u + 14B3u", "neither Raman nor infrared": "9Au"}, "mean_electronic_permittivity": 2.85}, "structure": {"cell": {"a": 7.933, "b": 8.049, "c": 5.664}, "sites": [["Al", "4e", 0, 0, 0.2431], ["Al", "4g", 0.1287, 0.3621, 0], ["Ge", "4g", 0.2461, 0.7531, 0], ["O", "4g", 0.0717, 0.1387, 0], ["O", "4g", 0.0973, 0.5969, 0], ["O", "4g", 0.4328, 0.6359, 0], ["O", "8h", 0.2281, 0.8775, 0.2511]], "relaxed_in": "r²SCAN", "starting_structure": "a calculated one from the Alexandria database"}, "ground_state": {"method": "r²SCAN", "program": "dft", "energy_above_hull_meV_per_atom": 22, "magnetic_order": "none"}, "notes_on_the_results": {"notes": ["In the vibration at 856 cm⁻¹, with the largest move of an atom taken as 0.1 Å, the first-order changes of length include −0.01 to +0.11 Å for Ge–O (1.72 to 1.76 Å long, and changing most at 1.76) and −0.06 to +0.01 Å for Al–O (1.81 to 2.06 Å long, and changing most at 1.90).", "For the three strongest lines, the sites with at least 15% of the kinetic energy are: O3 (77%) and O4 (18%) in the Ag line at 856 cm⁻¹; O2 (94%) in the Ag line at 992 cm⁻¹; O4 (72%) in the Ag line at 844 cm⁻¹. An element's sites are numbered in the structure's order.", "The lowest frequency is too near zero to tell whether the crystal would distort, since for such a vibration a real one under 30 cm⁻¹ can't be told from an imaginary one.", "Its harmonic spectrum, by frozen waves, has a mode of 26i cm⁻¹ at Γ, so the crystal may distort at 0 K, and all of this is for the undistorted structure.", "The remaining notes are on the crystal's structure and ground state.", "The crystal lies 22 meV per atom above another structure of this formula, one built by analogy with a form of Al₂SiO₅, in space group P-1."]}, "run_times": {"this_property": ["r²SCAN DFPT Γ-point phonons, permittivity and Born charges with their ground state (32 atoms, 24 k-points, further k-points of its own for the field's response): 73 s on 16 vCPUs (AMD EPYC).", "r²SCAN DFPT Raman tensors and χ⁽²⁾ with their ground state (32 atoms, 12 k-points, 36-point k-mesh for the density and further k-points of its own for the field's response): 69 s on 16 vCPUs (AMD EPYC).", "Together these used 38 vCPU-minutes."]}}